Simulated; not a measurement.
{"formula": "WMo2Se2S4", "space_group": "P3m1", "property": "dielectric response", "method": {"name": "r²SCAN perturbation theory for the field, and r²SCAN+rVV10 finite displacements for the vibrations, at 0 K", "program": "dft", "known_error": "In our tests against measurements, in r²SCAN, electronic permittivities over 5, in transition metals' compounds, were typically 16% too high (12 crystals), and static ones under 20 in those compounds were 13% off (10, mostly measured at room temperature)."}, "notes": ["In our tests on crystals that have gaps under 1.5 eV and no Pb or Bi, the electronic permittivity was up to 40% off.", "The indices and the reflectance, at normal incidence, hold well below the gap and above the vibrations, and the polarisability is by Clausius and Mossotti's relation. A single permittivity is a mean over directions, and the single index and the reflectance follow from the mean electronic permittivity. The principal indices are listed lowest first, and the birefringence is their spread.", "Tensors have x along a and y in the plane of a and b, and a Born tensor is that of the atom at its site's listed position, with a row for each direction of the field. An element's sites are numbered in the structure's order.", "The listed frequencies are harmonic, at Γ and transverse, with each degenerate set given once. Stability away from Γ wasn't calculated.", "The values leave out spin–orbit coupling."], "caution": "Some of these results are doubtful; see the notes after them.", "structure": {"cell": {"a": 3.212, "c": 19.619}, "sites": [["W", "1a", 0, 0, 0], ["Mo", "1a", 0, 0, 0.3461], ["Mo", "1b", "1/3", "2/3", 0.6725], ["Se", "1a", 0, 0, 0.5864], ["Se", "1a", 0, 0, 0.7587], ["S", "1b", "1/3", "2/3", 0.0789], ["S", "1b", "1/3", "2/3", 0.2674], ["S", "1b", "1/3", "2/3", 0.4248], ["S", "1b", "1/3", "2/3", 0.921]], "relaxed_in": "r²SCAN+rVV10", "starting_structure": "a calculated one from the Alexandria database"}, "values": {"static_permittivity": 11.4, "electronic_permittivity": 11.3, "ionic_permittivity": 0.14, "refractive_index": 3.36, "principal_refractive_indices": [2.284, 3.782, 3.782], "birefringence": 1.498, "reflectance_below_the_gap": 0.293, "electronic_polarisability_Å3_per_formula_unit": 32.4, "static_permittivity_tensor": [[14.5, 0, 0], [0, 14.5, 0], [0, 0, 5.24]], "electronic_permittivity_tensor": [[14.3, 0, 0], [0, 14.3, 0], [0, 0, 5.22]], "born_charges_e": [{"site": "W", "mean": -0.34, "tensor": [[-0.36, 0, 0], [0, -0.36, 0], [0, 0, -0.3]]}, {"site": "Mo1", "mean": -0.69, "tensor": [[-0.82, 0, 0], [0, -0.82, 0], [0, 0, -0.43]]}, {"site": "Mo2", "mean": -1.33, "tensor": [[-1.73, 0, 0], [0, -1.73, 0], [0, 0, -0.51]]}, {"site": "Se1", "mean": 0.65, "tensor": [[0.86, 0, 0], [0, 0.86, 0], [0, 0, 0.23]]}, {"site": "Se2", "mean": 0.66, "tensor": [[0.86, 0, 0], [0, 0.86, 0], [0, 0, 0.25]]}, {"site": "S1", "mean": 0.17, "tensor": [[0.19, 0, 0], [0, 0.19, 0], [0, 0, 0.12]]}, {"site": "S2", "mean": 0.34, "tensor": [[0.41, 0, 0], [0, 0.41, 0], [0, 0, 0.19]]}, {"site": "S3", "mean": 0.36, "tensor": [[0.41, 0, 0], [0, 0.41, 0], [0, 0, 0.27]]}, {"site": "S4", "mean": 0.18}], "infrared_active_frequencies_cm-1": [5, 23, 35, 41, 172, 248, 281, 292, 294, 349, 362, 377, 410, 421, 433, 466], "permittivity_that_each_adds": [0.0, 0.0, 0.0, 0.0, 0.0, 0.0, 0.0, 0.0, 0.11, 0.0, 0.0, 0.02, 0.0, 0.0, 0.0, 0.0], "other_optical_frequencies_cm-1": [], "highest_polar_longitudinal_frequency_cm-1": 466}, "ground_state": {"method": "r²SCAN+rVV10", "program": "dft", "energy_above_hull_meV_per_atom": 20, "magnetic_order": "none"}, "notes_on_the_results": {"notes": ["The least direct gap is only 0.94 eV in r²SCAN+rVV10, whose gaps are usually too narrow, so the electronic permittivity and the figures that grow with it may be too large. In our tests r²SCAN's ε∞ was 7% above measurement in GaAs, but 29% in Cu₂O, whose band edge has d states.", "Of the 0.14 that the ions add to the mean permittivity, 0.11 comes from the vibration at 294 cm⁻¹ (kinetic energy 62% Mo and 38% Se) and 0.02 from that at 377 cm⁻¹ (60% S and 40% Mo). The polar vibrations' mean frequency, weighted by what each adds and taken over inverse squares, is 309 cm⁻¹. That leaves out those under 294 cm⁻¹, which together add under 0.01.", "The lowest optical vibration's kinetic energy is 35% W, 33% S and 31% Mo, and the highest one's 60% S and 40% Mo.", "The lowest frequency is too near zero to tell whether the crystal would distort, since for such a vibration a real one under 20 cm⁻¹ can't be told from an imaginary one.", "In this method a strain lowers the structure's energy, so it is mechanically unstable, and these values are for it undistorted.", "The remaining notes are on the crystal's structure and ground state.", "At its size, the gap in r²SCAN+rVV10 is typically 20 to 40% too narrow, by our tests, and can be under half the real one."]}, "run_times": {"this_property": ["r²SCAN+rVV10 finite-difference Γ-point phonons with their ground state (9 atoms, 200 k-points): 2.8 min on 16 vCPUs (Intel Xeon).", "r²SCAN DFPT permittivity and Born charges with their ground state (9 atoms, 200 k-points, further k-points of its own for the field's response): 27 s on 16 vCPUs (AMD EPYC).", "Together these used 52 vCPU-minutes."]}}